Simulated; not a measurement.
{"formula": "CaSe", "space_group": "Fm-3m", "property": "a first look at the phonon spectrum and its stability", "method": {"name": "harmonic phonons in a learned potential, starting from the crystal as relaxed in r²SCAN+rVV10", "program": "the learned potential PET-MAD", "settings": {"potential": "PET-MAD"}, "run_in": "PET-MAD", "by_quantity": ["standard entropy: PET-MAD, harmonic, on a structure that the potential relaxed and DFT didn't, at 298 K", "heat capacity: PET-MAD, harmonic, at constant volume, on a structure that the potential relaxed and DFT didn't, at 298 K", "highest phonon at Γ without LO–TO splitting: PET-MAD, harmonic, on a structure that the potential relaxed and DFT didn't"], "in_general": "The potential, and not DFT, relaxes the crystal. Force constants come from moving each atom in a supercell. A potential has no electric fields or spins, so the LO–TO splitting is missing. In PET-MAD, 14 of 217 non-magnetic crystals known at room temperature have imaginary modes, and nine in ten of the stable ones' entropies lie within 8% of measured ones (CRC Handbook; Robie and Hemingway, 1995). The potential gives the forces, and no DFT is run. Our own scripts relax the crystal, and find the force constants and frequencies at the calculated wavevectors. phonopy interpolates, and the scripts sum over its modes."}, "notes": ["Harmonic phonons in the learned potential PET-MAD, which learned r²SCAN, from moving each atom in a supercell at least 20 Å across. The potential itself relaxed the crystal, to 26.24 Å³ per atom, and every value here is for that structure, which DFT didn't relax. The potential has no electric fields, so a polar insulator's LO–TO splitting is missing, and the top of its spectrum may be too low.", "Dispersion: every mode's frequency in cm⁻¹ along three lines from Γ, in the reciprocal axes of the conventional cell, up to the wave that doubles the primitive cell. A point with * is interpolated."], "structure": {"cell": {"a": 5.909}, "sites": [["Ca", "4a", 0, 0, 0], ["Se", "4b", 0.5, 0.5, 0.5]], "relaxed_in": "r²SCAN+rVV10", "starting_structure": "a measured one from the Crystallography Open Database"}, "values": {"has_no_imaginary_phonon_by_a_learned_potential": true, "lowest_optical_phonon_at_Γ_(negative_if_imaginary)_by_a_learned_potential_in_cm⁻¹": 178, "highest_phonon_at_Γ_without_the_LO_shift_by_a_learned_potential_in_cm⁻¹": 178, "lowest_phonon_among_the_waves_that_double_the_cell_(negative_if_imaginary)_by_a_learned_potential_in_cm⁻¹": 84, "most_imaginary_phonon_(negative_or_0_if_there_is_none)_by_a_learned_potential_in_cm⁻¹": 0, "top_of_the_phonon_spectrum_by_a_learned_potential_in_cm⁻¹": 276, "mean_phonon_frequency_by_a_learned_potential_in_cm⁻¹": 149, "ratio_of_the_lowest_phonon_gap's_upper_edge_to_its_lower_(1_if_there_is_no_gap)_by_a_learned_potential": 1, "zero-point_energy_by_a_learned_potential_in_meV_per_atom": 27.8, "vibrational_entropy_at_298_K_by_a_learned_potential_in_J/(K·mol_of_atoms)": 35.2, "harmonic_heat_capacity_at_298_K_by_a_learned_potential_in_J/(K·mol_of_atoms)": 23.8}, "notes_on_the_results": {"notes": ["Stability: no mode is imaginary at the wavevectors that were calculated, and the interpolation finds none between them, though it can miss a weak instability to a uniform strain.", "At Γ the optical modes are at 178 (×3) cm⁻¹. The whole spectrum's top is 276 cm⁻¹.", "On the zone's boundary, where a wave doubles the cell, the lowest mode at each point is 84 cm⁻¹ at X and 120 cm⁻¹ at L. The softest has 71% of its kinetic energy on Se and 29% on Ca, and moves the atoms mostly across the wavevector. Se moves furthest.", "The spectrum has no gap wider than 6 cm⁻¹.", "The mean frequency is 149 cm⁻¹. By element it is 172 for Ca and 126 for Se. At 298 K the root-mean-square displacement along one axis is 0.097 Å for Ca and 0.091 Å for Se.", "The zero-point energy is 27.8 meV per atom, and the vibrational free energy, with it, is −28 meV per atom at 298 K, −168 at 600 K and −412 at 1000 K. At 298 K the entropy is 35.2 and the heat capacity at constant volume 23.8 J/(K·mol of atoms), which is 95% of 3R. These leave out anharmonicity, thermal expansion and any part of the electrons or spins.", "Along (ζ, 0, 0), ζ = 0: 0 (×3), 178 (×3); ζ = 1/4*: 43 (×2), 71, 183 (×2), 232; ζ = 1/2: 65 (×2), 131, 181 (×2), 220; ζ = 3/4*: 79 (×2), 143, 179 (×2), 184; ζ = 1: 84 (×2), 124, 180 (×2), 185.", "Along (ζ, ζ, 0), ζ = 0: as above; ζ = 1/4: 53, 67, 93, 170, 181, 266; ζ = 1/2: 94, 118, 147, 151, 184, 229; ζ = 3/4: 103, 117, 125, 168, 186, 198; ζ = 1: 84 (×2), 124, 180 (×2), 185.", "Along (ζ, ζ, ζ), ζ = 0: as above; ζ = 1/8*: 42 (×2), 58, 178 (×2), 236; ζ = 1/4*: 77 (×2), 105, 172 (×2), 276; ζ = 3/8*: 105 (×2), 145, 160 (×2), 262; ζ = 1/2: 120 (×2), 150 (×2), 157, 259."]}, "run_times": {"this_calculation": ["The learned potential PET-MAD, relaxation, and finite-displacement phonons in a supercell (256 atoms, 12 displacements): 25 s on 4 vCPUs (AMD EPYC).", "phonopy, phonon spectrum and thermal properties from given force constants (2 atoms): 2 s on 4 vCPUs (AMD EPYC).", "phonopy, phonon dispersion from given force constants (2 atoms): 2 s on 4 vCPUs (AMD EPYC).", "Together these used 1.9 vCPU-minutes."]}}